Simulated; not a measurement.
{"formula": "VIBr", "space_group": "P2_1/m", "property": "relaxed structure and formation energy", "method": {"name": "r²SCAN+U+rVV10 (U = 1 eV on V)", "program": "our DFT code", "known_error": "On oxides and halides with a U in our tests, it missed measured formation enthalpies by 0.03 eV per atom and volumes by 2% on average. Its competing phases and elements may have used any of our builds. Put on one zero, their energies agreed within 0.13 meV per atom in nine of ten, but about one magnetic run in fifty ended in another state."}, "notes": ["A learned potential took the relaxation's first steps, and DFT finished it. No distortion of lower symmetry was looked for, except any that an order of spins or orbitals brings, so the crystal may be unstable against one.", "The values with spin–orbit coupling rest on a further run, with no atom moved and the spins started along c. All the others leave it out. In our tests on six compounds, our DFT code and VASP differed by 0.01 eV per atom on average in the coupling's effect on the formation energy.", "The hull is built from a list of measured and predicted phases of these elements, in the same method. Most of those were relaxed by a learned potential and then loosely by DFT, which in a few left the potential's cell as it was.", "The energies of the metals with a U, and of O₂, F₂ and Cl₂, each have a shift that is fitted to measured formation enthalpies.", "The formation energy is relative to V's fitted energy, solid I₂ and solid Br₂.", "Our list of phases has no other structure of this formula, so none was compared.", "Its gap is called direct or indirect in the zone of the magnetic cell, which is 4 times as large as the crystal's primitive cell and folds its bands.", "In our tests on five chlorides and bromides, the gap in r²SCAN with a U was up to 1.5 eV too narrow.", "r²SCAN+U+rVV10 can choose the wrong magnetic order, or give one to a crystal that really has none."], "structure": {"cell": {"a": 6.787, "b": 3.964, "c": 6.571, "beta": 91.12}, "sites": [["V", "2e", 0.2367, 0.25, 0.0048], ["I", "2e", 0.5917, 0.25, 0.2459], ["Br", "2e", 0.9133, 0.25, 0.7726]], "relaxed_in": "r²SCAN+U+rVV10 (U = 1 eV on V)", "before_relaxation": {"source": "a calculated one from the Alexandria database", "space_group": "P2_1/m", "cell": {"a": 6.884, "b": 3.986, "c": 7.163, "beta": 91.52}, "sites": [["V", "2e", 0.2419, 0.25, 0.0007], ["I", "2e", 0.5895, 0.25, 0.2231], ["Br", "2e", 0.9111, 0.25, 0.8032]]}}, "values": {"formation_energy_eV_per_atom": -0.979, "energy_above_hull_meV_per_atom": 13, "band_gap_eV": 2.87, "gap_is_direct": true, "least_direct_gap_eV": 2.87, "density_g_per_cm3": 4.84, "volume_Å3_per_atom": 29.46, "magnetic_order": "antiferromagnetic", "kind_of_order_is_decided_in_this_method": true, "net_moment_μB_per_formula_unit": 0.0, "formation_energy_with_spin_orbit_eV_per_atom": -0.967, "band_gap_with_spin_orbit_eV": 2.86, "dimensions_of_bonding": 2, "is_polar": false, "nearest_neighbours_Å": {"V–Br": 2.65, "V–I": 2.84}, "neighbours": {"V": "3 Br (1 at 2.65 and 2 at 2.68 Å) and 3 I (2 at 2.84 and 1 at 2.86 Å) [VBr₃I₃ octahedron, angles 88 to 96°]", "I": "3 V (2 at 2.84 and 1 at 2.86 Å)", "Br": "3 V (1 at 2.65 and 2 at 2.68 Å)"}, "shortest_distances_of_other_pairs_Å": {"V–V": 3.77}, "lowest_mixture_of_other_formulas": [{"formula": "VBr2", "space_group": "P-3m1", "share_of_atoms": 0.5, "formation_energy_eV_per_atom": -1.209, "structure_is_from": "the Materials Project"}, {"formula": "VI2", "space_group": "P-3m1", "share_of_atoms": 0.5, "formation_energy_eV_per_atom": -0.774, "structure_is_from": "the Materials Project"}], "energy_above_that_mixture_meV_per_atom": 13}, "notes_on_the_results": {"notes": ["Through its 3 I and 3 Br, V shares edges with 6 V.", "The strongest bonds, judged by their lengths, form layers, and the shortest contact between those is I–Br at 4.06 Å.", "Occupations of the d shells' natural orbitals, out of 1 for each spin, with U = 1 eV on V: V, majority 0.99 × 3, 0.19 × 2 and minority 0.13 × 2, 0.03 × 3."]}, "run_times": {"relaxation_and_ground_state": ["The learned potential PET-OMat, first guess at the structure, which DFT may not use (6 atoms): 14 s on 4 vCPUs (AMD EPYC).", "Our DFT code, r²SCAN+U+rVV10 single point, 22 runs: from 8 s (6 atoms, 36 k-points, light settings) to 24 s (6 atoms, 90 k-points, spin-polarised, light settings) on 4 vCPUs (Intel Xeon), summing to 4.6 min.", "Our DFT code, r²SCAN+U+rVV10 single point, 6 runs (spin-polarised, light settings): from 3 s (12 atoms, 24 k-points) to 18 s (24 atoms, 15 k-points) on 16 vCPUs, summing to 45 s.", "Our DFT code, r²SCAN+U+rVV10 relaxation, 8 runs (spin-polarised): from 6 s (6 atoms, 48 k-points, 2 steps) to 55 s (24 atoms, 56 k-points, 2 steps) on 16 vCPUs, summing to 2.3 min.", "Our DFT code, r²SCAN+U+rVV10 single point with band energies, 4 runs (24 atoms, spin-polarised): from 16 s (15 k-points, bands at 16 k-points) to 67 s (56 k-points, bands at 56 k-points) on 16 vCPUs, summing to 2.5 min.", "Our DFT code, r²SCAN+U+rVV10+SOC single point with band energies (24 atoms, 15 k-points, bands at 16 k-points): 99 s on 16 vCPUs (Intel Xeon).", "Together these used 2.2 vCPU-hours."]}}